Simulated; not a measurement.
{"film": "amorphous In–Ga–Zn oxide (In:Ga:Zn = 3:2:1)", "defect": "one added H", "series": "Added H atoms in amorphous In–Ga–Zn oxide (In:Ga:Zn = 3:2:1), from site to site", "method": "Plane-wave PAW DFT in our DFT code, at the one k-point (¼, ¼, ¼) and at the film's own fixed lattice. r²SCAN found the structures, with the middle of a smooth cutoff at 330 eV in the searches and then at 540 eV. HSE06, DD-PBE0 and HISS are single points at those structures, at 510 eV. DD-PBE0 has 1/ε∞ = 0.267 of exact exchange, by the film's calculated ε∞, and HISS is a double range-separated hybrid. An even number of electrons was relaxed without spin, and then tested for a lower magnetic state in r²SCAN, but in the hybrids only at saddles with a narrow gap. \"HSE06, relaxed\" is no single point, but has each structure converged again in HSE06. At each charge DFT relaxed starting structures about the site, and for a full shell that stayed there a learned potential proposed more. The lowest form at the site was taken, which needn't be the lowest in the cell. Where hops were searched, it then settled, step by step, into any lower minimum that it reaches with its electrons kept, either over less than 0.2 eV or, if that minimum is no hop away, by a way no higher than its lowest hop. Values are for the settled form unless they say otherwise. H was searched throughout one sphere, of radius 3.5 Å about an O, so its forms lie at different places. At +1 it's a hydroxyl. At −1 it was searched as H⁻ on metal, and separately as a hydroxyl beside two electrons that metals trap within 4.2 Å of the H, and a level takes the lower of those in each method unless it says otherwise. That second search mostly began by drawing two metals together as the O between them made way. It had no learned potential, hops or settling, so how fast its form arises is unknown, and charge 0 wasn't started from it. A formation energy has the Fermi level at the conduction edge, counts O from ½O₂ and H from ½H₂ at rest, and has Kumagai and Oba's correction for a charge's images. A level (q/q′) is the Fermi level at which those charges tie. Levels are counted from the same method's conduction edge in the perfect cell, with its atoms at rest, so a negative one is in the gap and a positive one in the band. That edge is at Γ, from a 2×2×2 mesh. Electrons that spread over more than a quarter of the atoms are the band's, and give no value. Atoms' shares and charges, lengths and harmonic wavenumbers are r²SCAN's. A free energy adds the ideal gas and three modes for each atom that comes or goes, and no other change in the film's vibrations or edges. To see whether the glass itself had relaxed, each full shell's form was undone, with any missing O put back in the best of up to 25 holes. A form one hop away wasn't, and may include such a gain. It's the end of one of the lowest few hops, and others may end lower. In, Ga and Zn count as bonded to O within 2.65, 2.35 and 2.5 Å, and to H within 2.45, 2.2 and 2.25. A bond to O is broken or made if it passes that by 0.15 Å on both sides. Coordinates are in Å from the O, the vacant site, the H or the middle of two H.", "film's_making": "The film is modelled by 8 cubic, periodic and stoichiometric cells of 174 atoms, with no surface and no hydrogen of their own. A learned potential cooled each from a melt, at 10 K/ps from 1,900 to 700 K, at no pressure. r²SCAN relaxed the cells to zero pressure, though a cube keeps a shear stress of about 1 GPa, and aged them: it put a vacancy (neutral, and +2) or a proton at each O, or a hydride beside each metal atom, relaxed, undid that and relaxed again, and kept any form that was over 0.04 eV lower with no O–O or metal–metal bond. A wider search can still find lower ones. A sputtered or ALD film isn't made so, and its structure may differ.", "known_errors": "At 34 sites r²SCAN's search was repeated with twice the effort and another seed. Of their 60 forms, 49 kept their energy within 0.05 eV. Seven came out lower, by up to 0.4 eV (about 30% of r²SCAN's gap), and four higher, by up to 0.75. Forms in five compositions were relaxed again in cells eight times as large, in r²SCAN at the lower cutoff and with no new search. Some bare vacancies then gave their electrons to the band, and fell by 0.4 to 1.5 eV (30% of r²SCAN's gap or more), so the small cell can hold forms that a film wouldn't. They were all three neutral ones whose filled level lay within 0.3 eV of the conduction edge, three of 13 from there to 0.7, and seven of nine at +1 within 0.6, but none of 13 deeper forms. With electrons kept at the defect, 39 levels moved by 0.05 eV (root mean square; 4% of that gap), and 81 formation energies by 0.06, but 20 others, in which more than five atoms move over 0.5 Å, by 0.18 (15%). At the same structures, 16 r²SCAN levels differed in VASP by 0.04 eV, and 40 formation energies by 0.07 (root mean squares; 3 and 5% of the gap). From each method's conduction edge, 29 levels lay on average 0.57 eV higher in r²SCAN than in the RPA with G₀W₀'s edge, and 0.40 higher in HSE06 (19 and 14% of G₀W₀'s gap). DD-PBE0's and HISS's differed from the RPA's by 2 and 5% of it (root mean squares), though their gaps are 17% wider. Those tests were made before the hydroxyl was searched at −1. With about twice the starts its energy stayed within 0.05 eV at 17 of 24 sites, fell at six, by up to 0.3 eV (about 25% of r²SCAN's gap), and rose at one, by 0.4. A site then also starts from the whole cell's other minima, which lowered about one in eight, by a median of 0.3 eV and up to 1.2. Others may be missed by as much. In cells eight times as large, 20 forms with two electrons trapped beside one H were relaxed again too. Five of the nine whose filled level lay over r²SCAN's conduction edge or within 0.3 eV of it gave them to the band, but none of 11 deeper ones. With their electrons kept, their levels moved by 0.05 eV (root mean square; 3% of r²SCAN's gap). With the hydroxyl, 13 r²SCAN levels differed in VASP by 0.02 eV (2% of the gap), and 11 lay on average 0.57 eV over the RPA's, HSE06's 0.36 over, DD-PBE0's 0.04 under and HISS's 0.06 over (19, 12, 1 and 2% of G₀W₀'s gap). The correction for images puts its whole charge at the H, which by a model of two point charges lowers its level by about 0.02 eV.", "lab_check": "We found no measured thermodynamic level or formation energy of this defect in an amorphous film, so those and their trends with composition are unchecked. r²SCAN and HSE06 make H a shallow donor in crystalline ZnO, In₂O₃ and β-Ga₂O₃, as H or muonium is observed to be, while DD-PBE0 and HISS put its (+1/−1) level 0.3 eV under β-Ga₂O₃'s conduction edge. In dense amorphous InGaZnO₄ each method makes the lowest H⁺ stabler than the lowest H⁻ up to the conduction edge, in all eight cells, and in HSE06 no neutral atom was stable at any of 58 sites, as measured carriers and muons imply. A hydroxyl beside two trapped electrons, which was searched after that check, is stabler than the cell's lowest H⁺ at the edge in one of them in DD-PBE0 and HISS, and in none in r²SCAN or HSE06. With no bar set, H⁻'s filled level there (at the 50 or so sites where it stood out from the valence band) was on average 27% shallower in HSE06 than a measured state that grows with H but may be OH's, and 3 to 6% deeper in HISS and DD-PBE0. Five of hydrogen's harmonic wavenumbers in crystalline ZnO and In₂O₃ were 5.3% from measured ones in r²SCAN (root mean square, with the stretches' anharmonicity taken out), which just misses our bar of 5%. HSE06's gap of amorphous InGaZnO₄ is 21% under measured ones, and DD-PBE0's and HISS's are 8 to 9% over.", "cell": {"atoms": "In36 Ga24 Zn12 O102", "side_Å": 12.99, "film's_density_g/cm³": 6.15}, "site": "cell 3, site 121, an O that was chosen at random, apart from its cell's others", "cell's_gap_eV": {"r²SCAN": 1.45, "HSE06": 2.5, "DD-PBE0": 3.36, "HISS": 3.44, "HSE06, relaxed": 2.59}, "calculated_static_permittivity_in_the_correction": 14.0, "charges": [{"charge": "+1", "starting_structures": "65, of which 10 went to another place or bonding", "hydrogen_is": "a hydroxyl", "hydrogen": [{"nearest_O_Å": 0.972, "next_O_Å": 2.48, "between_those_O_Å": 3.35, "nearest_O's_metals": "Ga at 2.04 Å (5 O), In at 2.22 Å (6 O), In at 2.41 Å (6 O)", "Bader_charge_e": 0.58}], "from_the_chosen_site_Å": 2.94, "film's_change": {"furthest_move": "Ga by 0.27 Å"}, "atoms_within_3.5_Å_xyz": "H 0.00 0.00 0.00; O 0.30 -0.49 -0.78; O 0.02 2.08 1.35; Ga -1.22 -1.79 -1.23; In 0.96 1.07 -2.22; O 2.61 -0.48 0.75; O -2.51 -0.47 -1.18; O -0.72 2.21 -1.60; In 2.09 1.60 1.04; O -2.33 -0.29 1.75; O -1.04 -2.81 0.34; In 2.30 -1.83 -0.91; O 2.33 2.04 -0.99; In 1.68 -1.49 2.43; O 1.46 0.64 3.01; O 0.14 -2.42 -2.46", "H's_wavenumbers_cm⁻¹": [3632, 939, 721], "formation_energy_eV": {"r²SCAN": -0.88, "HSE06": -0.68, "DD-PBE0": -0.32, "HISS": -0.32, "HSE06, relaxed": -0.63}, "of_which_the_images'_correction_in_r²SCAN_eV": 0.11, "to_add_for_a_free_energy_eV": {"for its H, against 0.05 bar of H₂": {"100 °C": 0.44, "250 °C": 0.57}}}, {"charge": "0", "searched_without": "any start from the hydroxyl beside trapped electrons, which with one electron may be a form too, and the lowest", "starting_structures": "2, of which 2 gave electrons to the conduction band", "no_form": "r²SCAN found none here, and the hybrids weren't tried."}, {"charge": "−1", "searched_as": "H⁻ on metal", "starting_structures": "45, of which 8 went to another place or bonding and 14 gave electrons to the conduction band", "hydrogen_is": "H on metal", "hydrogen": [{"nearest_O_Å": 2.317, "its_metals": "Ga at 1.67 Å (4 O), Zn at 1.69 Å (3 O)", "Bader_charge_e": -0.46}], "from_the_chosen_site_Å": 3.65, "film's_change": {"furthest_move": "Zn by 1.19 Å", "move_over_0.5_Å": "1 Zn", "bonds_broken": "2 Zn–O", "bonds_made": "2 Zn–O"}, "atoms_within_3.5_Å_xyz": "H 0.00 0.00 0.00; Ga 0.84 0.75 1.23; Zn 0.89 -0.38 -1.39; O -1.90 0.51 -1.22; Ga -2.20 -0.90 -0.09; O 2.18 1.04 -0.22; O 0.71 -1.12 2.05; O -1.05 -2.20 -0.65; O -1.87 -0.37 1.72; O -0.10 2.35 1.07; O 2.04 -1.76 -0.69; In 0.64 -2.80 0.51; In -1.70 2.38 -0.31; O 0.76 0.33 -3.11; Ga -0.97 -1.56 2.81; O -0.27 2.86 -1.83", "H's_wavenumbers_cm⁻¹": [1580, 1338, 797], "highest_filled_Kohn–Sham_level_with_over_8%_on_H,_where_near_or_over_the_valence_edge_eV": {"r²SCAN": -0.92, "HSE06": -1.82, "DD-PBE0": -2.66, "HISS": -2.66, "HSE06, relaxed": -1.89}, "formation_energy_eV": {"r²SCAN": 1.91, "HSE06": 1.78, "DD-PBE0": 1.41, "HISS": 1.42, "HSE06, relaxed": 1.75}, "of_which_the_images'_correction_in_r²SCAN_eV": 0.09, "to_add_for_a_free_energy_eV": {"for its H, against 0.05 bar of H₂": {"100 °C": 0.35, "250 °C": 0.47}}}, {"charge": "−1", "searched_as": "a hydroxyl beside two trapped electrons", "starting_structures": "96, of which 61 gave electrons to the conduction band, 4 went to another place or bonding and 1 trapped their charge elsewhere in the film", "hydrogen_is": "a hydroxyl", "hydrogen": [{"nearest_O_Å": 0.969, "next_O_Å": 2.55, "between_those_O_Å": 2.77, "nearest_O's_metals": "Ga at 2.04 Å (5 O), In at 2.23 Å (6 O), In at 2.32 Å (6 O)", "Bader_charge_e": 0.57}], "trapped_electrons": {"of_the_highest_filled_level": "In with 5 O has 18% (and gains 0.59 e), In with 5 O has 14% (and gains 0.46 e)", "closest_of_those_metals": "In–In at 3.09 Å, against 3.73 in the perfect film"}, "from_the_chosen_site_Å": 3.07, "film's_change": {"furthest_move": "O by 1.39 Å", "move_over_0.5_Å": "3 O and 1 Ga", "bonds_broken": "3 In–O and 1 Ga–O", "bonds_made": "2 In–O, 1 Ga–O and 1 Zn–O"}, "atoms_within_3.5_Å_xyz": "H 0.00 0.00 0.00; O 0.20 -0.41 -0.86; Ga -1.38 -1.61 -1.31; O 2.41 -0.23 0.81; In 0.92 1.23 -2.18; O -0.03 2.35 1.54; O -0.82 2.31 -1.39; In 2.22 -1.54 -0.99; O -2.65 -0.27 -1.13; In 1.99 1.82 1.15; O -1.25 -2.68 0.25; O -2.38 0.00 1.81; In 1.24 -1.29 2.42; O 1.60 -2.78 0.65; O 2.17 2.36 -0.87; O -0.17 -2.24 -2.64; In -1.77 -1.96 2.27", "H's_wavenumbers_cm⁻¹": [3689, 924, 639], "trapped_electrons'_Kohn–Sham_level_eV": {"r²SCAN": -0.07, "HSE06": -0.56, "DD-PBE0": -1.31, "HISS": -1.01, "HSE06, relaxed": -0.78}, "formation_energy_eV": {"r²SCAN": 1.1, "HSE06": 0.96, "DD-PBE0": 0.62, "HISS": 0.82, "HSE06, relaxed": 0.9}, "of_which_the_images'_correction_in_r²SCAN_eV": 0.08, "to_add_for_a_free_energy_eV": {"for its H, against 0.05 bar of H₂": {"100 °C": 0.44}}, "relaxed_at_+1,_in_r²SCAN_at_the_lower_cutoff": {"over_the_form_given_at_+1_eV": 0.14, "film's_furthest_atom_from_its_first_place_Å": 0.9}}], "level_(+1/−1)_from_the_conduction_edge_eV": {"r²SCAN": 0.99, "HSE06": 0.82, "DD-PBE0": 0.47, "HISS": 0.57, "HSE06, relaxed": 0.77}, "that_level_with_each_form_at_−1_eV": {"searched as H⁻ on metal": {"r²SCAN": 1.4, "HSE06": 1.23, "DD-PBE0": 0.87, "HISS": 0.87, "HSE06, relaxed": 1.19}, "searched as a hydroxyl beside two trapped electrons": {"r²SCAN": 0.99, "HSE06": 0.82, "DD-PBE0": 0.47, "HISS": 0.57, "HSE06, relaxed": 0.77}}, "stable_charge_at_the_conduction_edge,_before_any_hop": {"r²SCAN": "+1", "HSE06": "+1", "DD-PBE0": "+1", "HISS": "+1", "HSE06, relaxed": "+1"}, "those_methods_agree_on_it": true, "notes": ["In the first form at −1, it settled outside the places or the bonding that were searched, and the values are for where it went.", "In the second form at −1, in r²SCAN, the highest filled level lies over the conduction edge or within 0.3 eV of it, so in a larger cell the band may take its electrons.", "In the second form at −1, the film doesn't go back once the defect is undone, but in r²SCAN stays 0.19 eV over where it began."], "note_on_the_runs": "A run of rough relaxations has up to four, with the time of all and the steps of the longest.", "run_times": ["rough r²SCAN relaxations of a search, in our DFT code, 35 runs (174 to 175 atoms): 40 to 711 s each on 8 vCPUs (AMD EPYC).", "relaxations with a learned potential, and not DFT, 2 runs (175 atoms): 9 to 10 s each on one shared H100.", "r²SCAN relaxation and single point, in our DFT code, 5 runs (174 to 175 atoms): 190 to 599 s each on 8 vCPUs (AMD EPYC, Intel Xeon).", "single points in HSE06, DD-PBE0, HISS, with the search for lower states, in our DFT code, 3 runs (174 to 175 atoms): 39 to 49 s each on one H200.", "HSE06 relaxation and single point, in our DFT code, 3 runs (174 to 175 atoms): 20 to 29 s each on one H200.", "r²SCAN force constants by finite differences, in our DFT code, 3 runs (175 atoms): 222 to 438 s each on 8 vCPUs (AMD EPYC).", "the molecule H₂ in each method, in our DFT code (2 atoms): 179 s on 8 vCPUs (AMD EPYC).", "rough r²SCAN relaxations of a search, in our DFT code, 26 runs (174 to 175 atoms): 128 to 3,159 s each on 4 vCPUs (AMD EPYC, Intel Xeon).", "single points in HSE06, DD-PBE0, HISS, with the search for lower states, in our DFT code (175 atoms): 61 s on one H100.", "HSE06 relaxation and single point, in our DFT code (175 atoms): 31 s on one H100.", "single points in r²SCAN, HSE06, DD-PBE0, HISS, with the search for lower states, in our DFT code (174 atoms): 126 s on one H200.", "single points in HSE06, with the search for lower states, in our DFT code (174 atoms): 36 s on one H200."]}